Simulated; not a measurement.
{"material": "amorphous GeO₂ on monolayer WS₂", "family": "amorphous insulators on monolayer channels", "design": {"channel": "WS2", "host": "Ge", "guest": null, "share": 0.3, "nitrogen": 0}, "what": "one periodic stack of amorphous GeO₂ and monolayer WS₂, with two interfaces", "formula": "W12Ge42H8O88S24", "method": "A stack is periodic, with one perfect trigonal prismatic sheet of 12 formula units between the two faces of a film of the insulator. The film was melted and quenched alone by the learned potential PET-MAD, with every mass set to 25 u, and four hydrogens on each face, which extra anions balance (two H₂O in an oxide). Restraints kept it within 21 Å, the anions apart, and each hydrogen on an anion near its face. That potential, with D3's dispersion, laid the sheet on the film and set the stack's height. Then r²SCAN+rVV10 relaxed its atoms for up to about eight steps at Γ, and r²SCAN at one other k-point lined up the sheet and the film's middle by the potentials at their atoms. The insulator's edges are medians over 6 cells of the glass alone, which PET-MAD quenched and r²SCAN relaxed. They are from PBE0 with 1/ε∞ of exact exchange, in one snapshot of PET-MAD's zero-point and 300 K vibrations. The sheet is cut from the 2H crystal, as r²SCAN+rVV10 relaxes that. Its edges are the free sheet's in HSE06, each moved as spin–orbit coupling moves r²SCAN's. The code is our DFT code, but for the crystal, the spin–orbit shifts and the glass's ε∞, which are VASP's.", "check_against_measurements": {"summary": "This method failed its check, against 20 barriers for holes by photoemission on MoS₂ and WS₂ of one or more layers. A change of insulator was 1.31 eV off (root mean square), where 0.5 was allowed and predicting no change gives 1.28. The values were 1.0 eV off, and the worst, one each of TiO₂ and ZnO, 2.5 eV. Three changes of channel on silica were 0.95 eV off, against 0.57. Six conduction edges by internal photoemission were from 0.4 eV too low to 1.4 eV too high. These figures are from before hydrogen was tethered to the anions in the melt. The channel's gap, which the barrier for electrons subtracts, is unchecked, as are the density, the permittivity and the bonds.", "properties": {}}, "caveats": ["The barriers rest on the dipoles of the film's faces, which the potential and the assumed amount of hydrogen set, and the standard errors leave that out. The potential feels no long-range field, and nothing keeps a film unpolarised. So a stack's barriers are for the film's middle, between faces whose own can differ by 2 eV. An insulator that is grown on a sheet may meet it quite differently, and its screening of the sheet's gap isn't included.", "A stack has a gap if r²SCAN gives it over 0.3 eV at its one k-point. The others are averaged in, and the mean is unsound if they are the majority.", "By our own rule, a cell is partly crystallised if its cations' strongest Bragg peak is over half a perfect crystal's. Glassy ones have 0.15 to 0.4 of it, and some lie between.", "The hybrid's gaps of these glasses can miss those of real films by about 2 eV either way. Silica's is 9.9 eV against a measured 8.9 (Afanas'ev and Stesmans, 2000).", "The quick quench leaves defects in some films, such as molecules of water, or silicon with under four anions."], "this_stack": {"electron_barrier_ev": 0.144, "hole_barrier_ev": 4.411, "r2scan_gap_at_one_k_point_ev": 1.822}, "mean_of_all_stacks": {"electron_barrier_ev": 0.341, "hole_barrier_ev": 4.214, "percent_with_a_gap": 100.0}, "partly_crystallised": false, "strongest_bragg_peak_of_the_cations": 0.219, "closest_pair_across_without_hydrogen": {"atoms": "S–O", "angstrom": 2.79}, "hydrogens_on_no_anion": 0, "quench_ps": 14.7, "structure_from_learned_potential": {"lattice_angstrom": [[10.97, 0.0, 0.0], [-5.485, 9.5, 0.0], [0.0, 0.0, 27.125]], "sites_fractional": [["W", 0.1628, 0.6521, 0.0512], ["S", 0.8306, 0.3191, 0.9937], ["S", 0.8299, 0.3195, 0.1079], ["W", 0.3293, 0.9852, 0.0516], ["S", 0.9965, 0.6524, 0.9934], ["S", 0.9964, 0.652, 0.1091], ["W", 0.1629, 0.1524, 0.0515], ["S", 0.8302, 0.8186, 0.9934], ["S", 0.83, 0.82, 0.1089], ["W", 0.3297, 0.4855, 0.0516], ["S", 0.9973, 0.1528, 0.9934], ["S", 0.995, 0.1518, 0.1086], ["W", 0.4955, 0.8176, 0.0503], ["S", 0.1634, 0.4854, 0.9935], ["S", 0.1627, 0.4857, 0.1089], ["W", 0.4957, 0.3181, 0.0517], ["S", 0.1635, 0.9862, 0.994], ["S", 0.1629, 0.9858, 0.1091], ["W", 0.6635, 0.6532, 0.0514], ["S", 0.3297, 0.319, 0.9943], ["S", 0.3295, 0.3188, 0.1094], ["W", 0.8299, 0.9849, 0.0506], ["S", 0.4962, 0.651, 0.9934], ["S", 0.4967, 0.6534, 0.1088], ["W", 0.6627, 0.1517, 0.0509], ["S", 0.329, 0.8194, 0.9933], ["S", 0.3305, 0.8188, 0.1086], ["W", 0.831, 0.4866, 0.0512], ["S", 0.4952, 0.1513, 0.9943], ["S", 0.4974, 0.1521, 0.109], ["W", 0.9963, 0.8184, 0.0514], ["S", 0.6626, 0.486, 0.9947], ["S", 0.6639, 0.4859, 0.1089], ["W", 0.9972, 0.3192, 0.0512], ["S", 0.6631, 0.9857, 0.9928], ["S", 0.6618, 0.9828, 0.1071], ["O", 0.6405, 0.0722, 0.8037], ["O", 0.9049, 0.529, 0.8676], ["Ge", 0.705, 0.0235, 0.2442], ["Ge", 0.2396, 0.9203, 0.8069], ["O", 0.5303, 0.5331, 0.6147], ["Ge", 0.0912, 0.4631, 0.3689], ["Ge", 0.3774, 0.4262, 0.6478], ["O", 0.5276, 0.3809, 0.2274], ["O", 0.1697, 0.5573, 0.84], ["Ge", 0.2614, 0.9839, 0.6022], ["O", 0.6519, 0.816, 0.6618], ["O", 0.4588, 0.8153, 0.7554], ["O", 0.0731, 0.1996, 0.2825], ["O", 0.1073, 0.263, 0.5326], ["O", 0.0474, 0.457, 0.306], ["Ge", 0.0938, 0.3611, 0.2648], ["O", 0.785, 0.4269, 0.2248], ["Ge", 0.1878, 0.5482, 0.6595], ["O", 0.4651, 0.2876, 0.5058], ["O", 0.1863, 0.8428, 0.4392], ["Ge", 0.7746, 0.3549, 0.858], ["Ge", 0.7107, 0.7433, 0.706], ["O", 0.2552, 0.8241, 0.27], ["O", 0.59, 0.8265, 0.8475], ["O", 0.7159, 0.5154, 0.5537], ["O", 0.8141, 0.3209, 0.5685], ["O", 0.2045, 0.3209, 0.6248], ["O", 0.4863, 0.4751, 0.3202], ["Ge", 0.3107, 0.2292, 0.8396], ["O", 0.9759, 0.7059, 0.2349], ["O", 0.2046, 0.0554, 0.8187], ["Ge", 0.5054, 0.2334, 0.6683], ["Ge", 0.8145, 0.4368, 0.4132], ["O", 0.1789, 0.6231, 0.3994], ["O", 0.0755, 0.9547, 0.284], ["O", 0.1872, 0.662, 0.7052], ["O", 0.3977, 0.3039, 0.6829], ["O", 0.0866, 0.3346, 0.767], ["Ge", 0.7905, 0.0551, 0.4497], ["O", 0.7347, 0.8799, 0.433], ["Ge", 0.7783, 0.4422, 0.5981], ["O", 0.4326, 0.3239, 0.7923], ["O", 0.8633, 0.7545, 0.6819], ["O", 0.9683, 0.1632, 0.4339], ["O", 0.2781, 0.4655, 0.2583], ["O", 0.8092, 0.2317, 0.7277], ["O", 0.9301, 0.5756, 0.6271], ["O", 0.0398, 0.715, 0.3409], ["Ge", 0.8945, 0.9031, 0.5525], ["O", 0.5338, 0.886, 0.2506], ["O", 0.446, 0.8482, 0.4335], ["O", 0.5176, 0.4874, 0.4241], ["O", 0.0269, 0.3997, 0.6725], ["Ge", 0.2072, 0.4344, 0.8126], ["Ge", 0.0362, 0.5923, 0.8223], ["Ge", 0.958, 0.0185, 0.2846], ["Ge", 0.9698, 0.7501, 0.635], ["O", 0.9277, 0.3741, 0.3975], ["O", 0.2759, 0.9256, 0.7442], ["O", 0.0807, 0.7686, 0.8215], ["O", 0.4569, 0.1196, 0.4258], ["O", 0.8612, 0.2579, 0.8624], ["O", 0.4603, 0.5287, 0.5167], ["Ge", 0.6075, 0.5918, 0.5564], ["O", 0.9623, 0.5086, 0.7663], ["O", 0.1864, 0.5947, 0.5987], ["O", 0.9919, 0.9839, 0.4983], ["O", 0.861, 0.8676, 0.8604], ["O", 0.2755, 0.8762, 0.558], ["O", 0.5888, 0.5662, 0.7223], ["O", 0.9036, 0.6135, 0.4318], ["Ge", 0.9759, 0.3769, 0.7339], ["Ge", 0.3369, 0.8234, 0.7159], ["Ge", 0.664, 0.2032, 0.7615], ["O", 0.5578, 0.1013, 0.5225], ["O", 0.689, 0.3378, 0.8018], ["O", 0.3706, 0.9091, 0.8415], ["O", 0.6786, 0.0521, 0.6109], ["Ge", 0.6066, 0.5145, 0.3692], ["Ge", 0.8159, 0.288, 0.228], ["O", 0.4045, 0.6964, 0.3263], ["Ge", 0.3016, 0.7316, 0.5607], ["O", 0.6488, 0.3166, 0.9041], ["O", 0.6701, 0.3635, 0.6492], ["O", 0.3777, 0.214, 0.8955], ["O", 0.2537, 0.6559, 0.5019], ["Ge", 0.5091, 0.5039, 0.7805], ["O", 0.2117, 0.3114, 0.8527], ["O", 0.7769, 0.1788, 0.2822], ["Ge", 0.4125, 0.3915, 0.4739], ["O", 0.7896, 0.0738, 0.5143], ["Ge", 0.0827, 0.1646, 0.4791], ["O", 0.7282, 0.6903, 0.3583], ["Ge", 0.5084, 0.8981, 0.8126], ["O", 0.9954, 0.3535, 0.2131], ["Ge", 0.5107, 0.0063, 0.4012], ["Ge", 0.7113, 0.141, 0.555], ["O", 0.3408, 0.5455, 0.6776], ["Ge", 0.3528, 0.5187, 0.3177], ["O", 0.4192, 0.8737, 0.6591], ["Ge", 0.1154, 0.1782, 0.5861], ["Ge", 0.0854, 0.7986, 0.2834], ["O", 0.4676, 0.9805, 0.3391], ["O", 0.9618, 0.7994, 0.5745], ["O", 0.6916, 0.103, 0.4128], ["Ge", 0.5619, 0.8786, 0.6278], ["O", 0.8469, 0.9757, 0.3362], ["O", 0.2469, 0.2692, 0.4504], ["O", 0.1467, 0.8742, 0.6494], ["O", 0.7131, 0.7771, 0.5478], ["O", 0.2258, 0.419, 0.3632], ["O", 0.3744, 0.5434, 0.7882], ["O", 0.214, 0.0963, 0.5734], ["O", 0.8297, 0.9677, 0.237], ["O", 0.7118, 0.1314, 0.1932], ["O", 0.4757, 0.7782, 0.5751], ["O", 0.5242, 0.1557, 0.722], ["O", 0.4298, 0.1047, 0.6234], ["O", 0.6934, 0.4171, 0.3661], ["Ge", 0.0352, 0.7641, 0.4023], ["O", 0.64, 0.6015, 0.8246], ["Ge", 0.5534, 0.2132, 0.4779], ["Ge", 0.8225, 0.8577, 0.3835], ["O", 0.9913, 0.8959, 0.4], ["O", 0.9428, 0.0385, 0.5979], ["Ge", 0.7144, 0.7857, 0.8225], ["Ge", 0.4069, 0.8408, 0.2973], ["O", 0.7541, 0.8425, 0.7607], ["O", 0.7262, 0.3445, 0.4656], ["Ge", 0.2678, 0.741, 0.4469], ["H", 0.506, 0.4089, 0.2588], ["H", 0.6848, 0.4051, 0.226], ["H", 0.9212, 0.6035, 0.2376], ["H", 0.4978, 0.423, 0.2024], ["H", 0.4791, 0.2473, 0.895], ["H", 0.8046, 0.1656, 0.8477], ["H", 0.9351, 0.8509, 0.849], ["H", 0.6716, 0.4002, 0.9232]]}, "structure_after_r2scan": {"lattice_angstrom": [[10.97, 0.0, 0.0], [-5.485, 9.5, 0.0], [0.0, 0.0, 27.125]], "sites_fractional": [["W", 0.1609, 0.6386, 0.052], ["S", 0.8293, 0.3055, 0.9945], ["S", 0.828, 0.306, 0.1091], ["W", 0.3274, 0.9717, 0.0523], ["S", 0.9947, 0.6392, 0.9941], ["S", 0.9947, 0.6386, 0.1102], ["W", 0.1607, 0.1385, 0.0526], ["S", 0.8283, 0.8053, 0.994], ["S", 0.8278, 0.8058, 0.11], ["W", 0.328, 0.4723, 0.0523], ["S", 0.9954, 0.1391, 0.9942], ["S", 0.9933, 0.1379, 0.1102], ["W", 0.4938, 0.8045, 0.0512], ["S", 0.1616, 0.472, 0.9941], ["S", 0.1617, 0.4727, 0.11], ["W", 0.4936, 0.3043, 0.0525], ["S", 0.161, 0.9723, 0.9945], ["S", 0.1607, 0.9714, 0.1103], ["W", 0.6612, 0.6399, 0.0521], ["S", 0.3271, 0.3053, 0.995], ["S", 0.3277, 0.3056, 0.1105], ["W", 0.8279, 0.9717, 0.0516], ["S", 0.494, 0.6377, 0.9938], ["S", 0.4948, 0.6398, 0.1099], ["W", 0.6608, 0.1379, 0.0519], ["S", 0.3266, 0.8054, 0.9939], ["S", 0.3282, 0.8048, 0.1097], ["W", 0.8289, 0.4729, 0.0521], ["S", 0.4932, 0.1374, 0.9946], ["S", 0.4948, 0.138, 0.1102], ["W", 0.9943, 0.8051, 0.0523], ["S", 0.6606, 0.4725, 0.9951], ["S", 0.6613, 0.4727, 0.1099], ["W", 0.9955, 0.3055, 0.0522], ["S", 0.6612, 0.9721, 0.9934], ["S", 0.6597, 0.9691, 0.1086], ["O", 0.641, 0.0813, 0.8049], ["O", 0.908, 0.5391, 0.8658], ["Ge", 0.7023, 0.0196, 0.2451], ["Ge", 0.2421, 0.9295, 0.8056], ["O", 0.5353, 0.5423, 0.6154], ["Ge", 0.0843, 0.4609, 0.3677], ["Ge", 0.3817, 0.4342, 0.6483], ["O", 0.5068, 0.337, 0.2348], ["O", 0.1762, 0.5704, 0.8379], ["Ge", 0.2659, 0.9915, 0.6017], ["O", 0.659, 0.8262, 0.6607], ["O", 0.4661, 0.8279, 0.754], ["O", 0.0745, 0.201, 0.2807], ["O", 0.1096, 0.2698, 0.5327], ["O", 0.0478, 0.4607, 0.3044], ["Ge", 0.0899, 0.3609, 0.263], ["O", 0.775, 0.4199, 0.2285], ["Ge", 0.19, 0.5556, 0.6601], ["O", 0.466, 0.2938, 0.5048], ["O", 0.184, 0.8402, 0.4403], ["Ge", 0.7816, 0.3634, 0.8564], ["Ge", 0.7141, 0.751, 0.7055], ["O", 0.2518, 0.8261, 0.268], ["O", 0.5925, 0.8333, 0.8464], ["O", 0.7169, 0.5212, 0.5533], ["O", 0.8155, 0.3277, 0.5677], ["O", 0.2096, 0.3275, 0.6245], ["O", 0.4821, 0.4809, 0.3206], ["Ge", 0.3161, 0.239, 0.8384], ["O", 0.9632, 0.7009, 0.2381], ["O", 0.2092, 0.0659, 0.8167], ["Ge", 0.51, 0.2411, 0.6682], ["Ge", 0.8088, 0.4379, 0.4115], ["O", 0.1623, 0.6081, 0.4055], ["O", 0.0725, 0.9533, 0.2853], ["O", 0.1921, 0.6715, 0.7053], ["O", 0.4017, 0.3109, 0.6826], ["O", 0.0989, 0.348, 0.7645], ["Ge", 0.7904, 0.0605, 0.4489], ["O", 0.739, 0.8858, 0.4334], ["Ge", 0.7811, 0.4495, 0.5977], ["O", 0.4363, 0.3325, 0.7903], ["O", 0.8662, 0.7621, 0.6806], ["O", 0.9688, 0.1731, 0.4342], ["O", 0.2748, 0.4662, 0.2578], ["O", 0.8136, 0.2356, 0.7288], ["O", 0.9336, 0.583, 0.6261], ["O", 0.0496, 0.7179, 0.3421], ["Ge", 0.8983, 0.9096, 0.5519], ["O", 0.5336, 0.879, 0.2542], ["O", 0.4426, 0.8455, 0.4322], ["O", 0.5182, 0.5006, 0.4249], ["O", 0.0286, 0.4075, 0.6722], ["Ge", 0.214, 0.4462, 0.8119], ["Ge", 0.0399, 0.6018, 0.8208], ["Ge", 0.9579, 0.0204, 0.2841], ["Ge", 0.9733, 0.7575, 0.6341], ["O", 0.9151, 0.3708, 0.3925], ["O", 0.2803, 0.9361, 0.7428], ["O", 0.0818, 0.7774, 0.8185], ["O", 0.4529, 0.1182, 0.4263], ["O", 0.8825, 0.28, 0.8539], ["O", 0.4613, 0.5342, 0.5179], ["Ge", 0.6102, 0.5993, 0.5568], ["O", 0.9649, 0.5159, 0.765], ["O", 0.1898, 0.6023, 0.5992], ["O", 0.9939, 0.9915, 0.4976], ["O", 0.8651, 0.8808, 0.8593], ["O", 0.2817, 0.884, 0.5578], ["O", 0.5912, 0.5738, 0.7209], ["O", 0.8966, 0.614, 0.4306], ["Ge", 0.9794, 0.3828, 0.7341], ["Ge", 0.3417, 0.8336, 0.7153], ["Ge", 0.6681, 0.2111, 0.7619], ["O", 0.5571, 0.1068, 0.523], ["O", 0.6918, 0.3475, 0.8008], ["O", 0.3698, 0.9129, 0.8402], ["O", 0.6816, 0.0593, 0.6102], ["Ge", 0.6031, 0.5215, 0.3691], ["Ge", 0.8091, 0.283, 0.2279], ["O", 0.3862, 0.693, 0.3284], ["Ge", 0.306, 0.7383, 0.5613], ["O", 0.6544, 0.3078, 0.9025], ["O", 0.6747, 0.3716, 0.6493], ["O", 0.3846, 0.2216, 0.8933], ["O", 0.2583, 0.6602, 0.5032], ["Ge", 0.5145, 0.5132, 0.7799], ["O", 0.2179, 0.322, 0.8515], ["O", 0.7792, 0.176, 0.2826], ["Ge", 0.4139, 0.3995, 0.474], ["O", 0.79, 0.0808, 0.5135], ["Ge", 0.0837, 0.1727, 0.4788], ["O", 0.7282, 0.6959, 0.3576], ["Ge", 0.5108, 0.9059, 0.8123], ["O", 0.9888, 0.3518, 0.2123], ["Ge", 0.5055, 0.005, 0.4007], ["Ge", 0.7123, 0.1478, 0.5544], ["O", 0.3441, 0.5535, 0.6773], ["Ge", 0.345, 0.5188, 0.3174], ["O", 0.4218, 0.8815, 0.6578], ["Ge", 0.1194, 0.1847, 0.5859], ["Ge", 0.0822, 0.7976, 0.2836], ["O", 0.4574, 0.9793, 0.3391], ["O", 0.9659, 0.8056, 0.5731], ["O", 0.6869, 0.102, 0.412], ["Ge", 0.5656, 0.8862, 0.6276], ["O", 0.852, 0.9838, 0.3371], ["O", 0.2483, 0.277, 0.4504], ["O", 0.1498, 0.8822, 0.6485], ["O", 0.7164, 0.7843, 0.548], ["O", 0.2188, 0.4165, 0.363], ["O", 0.3822, 0.5559, 0.788], ["O", 0.2172, 0.1023, 0.5722], ["O", 0.8269, 0.9638, 0.2377], ["O", 0.7022, 0.1245, 0.1946], ["O", 0.48, 0.7838, 0.5754], ["O", 0.5301, 0.1622, 0.7211], ["O", 0.4339, 0.1141, 0.6228], ["O", 0.6831, 0.418, 0.3664], ["Ge", 0.0342, 0.7641, 0.4027], ["O", 0.6474, 0.6107, 0.8232], ["Ge", 0.5515, 0.2157, 0.4773], ["Ge", 0.8251, 0.8627, 0.3833], ["O", 0.9922, 0.8971, 0.4003], ["O", 0.9469, 0.0443, 0.5975], ["Ge", 0.7185, 0.7945, 0.8219], ["Ge", 0.3998, 0.8398, 0.2971], ["O", 0.7574, 0.8508, 0.7597], ["O", 0.7248, 0.3448, 0.4645], ["Ge", 0.2656, 0.7386, 0.4473], ["H", 0.484, 0.3805, 0.2617], ["H", 0.6727, 0.3906, 0.2305], ["H", 0.9124, 0.5983, 0.24], ["H", 0.4609, 0.3471, 0.206], ["H", 0.4844, 0.2479, 0.8926], ["H", 0.8266, 0.1808, 0.8462], ["H", 0.9393, 0.8624, 0.8495], ["H", 0.6757, 0.3814, 0.9269]]}, "definitions": "The barrier for holes is the channel's valence edge less the insulator's, and that for electrons is the insulator's conduction edge less the channel's. By our own rule, the glass's valence edge passes over one filled level for every 20 anions, which in oxides usually puts it 0.2 to 0.7 eV under the highest, and with nitrogen can put it further. Its conduction edge passes over up to as many empty levels that are spread over fewer than ten atoms.", "run_times": ["r²SCAN and HSE06 on the channel in our DFT code, 2 runs (3 to 12 atoms): 22 to 28 s each on 16 vCPUs (AMD EPYC, Intel Xeon).", "melt, quench and vibrations of the glass with PET-MAD, 6 runs (114 atoms): 2,234 to 2,953 s each on 4 vCPUs (AMD EPYC).", "r²SCAN relaxation of the glass in our DFT code, 6 runs (114 atoms): 148 to 634 s each on 16 vCPUs (AMD EPYC, Intel Xeon).", "levels of the glass in our DFT code, once with HSE06 and twice with dielectric-dependent PBE0, 6 runs (114 atoms): 408 to 4,064 s each on 16 vCPUs (AMD EPYC, Intel Xeon).", "melt and quench of the film with PET-MAD, 16 runs (138 atoms): 2,166 to 3,931 s each on 4 vCPUs (AMD EPYC).", "relaxation of the sheet on the film with PET-MAD and D3, 16 runs (174 atoms): 243 to 944 s each on 4 vCPUs (AMD EPYC, Intel Xeon).", "r²SCAN+rVV10 relaxation of the stack in our DFT code, 16 runs (174 atoms): 64 to 378 s each on 16 vCPUs (AMD EPYC, Intel Xeon)."]}